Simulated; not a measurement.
{"formula": "KBaOsO4", "space_group": "I4mm", "property": "Bader charges", "method": {"name": "r²SCAN, with Bader's analysis of the density", "program": "our DFT code", "known_error": "In our tests on over 100 crystals, our DFT code's and VASP's mean charges of an element differed by 0.01 e in the median, and by about 0.3 e at most, in perchlorates, where our DFT code's match a calculation with all the electrons."}, "notes": ["Sites are numbered by element in the order of the structure's list, and are given only where an element's atoms differ by 0.05 e or more.", "A Bader charge is not an oxidation state: in a salt it's usually smaller, and in an alloy it also counts how the atoms share the space.", "Our own script averages the atoms' charges, and gives any maximum of the density on a bond between two like atoms of a non-metal or metalloid to those atoms.", "The values leave out spin–orbit coupling.", "The remaining notes are on the crystal's structure and ground state.", "The magnetic orders were compared without spin–orbit coupling, which is strong on Os, and can change which is lowest.", "r²SCAN can choose the wrong magnetic order, or give one to a crystal that really has none."], "caution": "The crystal's structure or ground state is in some doubt; see the notes after the results.", "values": {"mean_charges_e": {"K": 0.83, "Ba": 1.57, "Os": 2.31, "O": -1.18}, "charges_of_unlike_sites_e": {"O1": -1.17, "O2": -1.28, "O3": -1.13}, "mean_basin_volumes_Å3": {"K": 17.1, "Ba": 23.1, "Os": 10.6, "O": 13.1}}, "structure": {"cell": {"a": 3.925, "c": 13.407}, "sites": [["K", "2a", 0, 0, 0], ["Ba", "2a", 0, 0, 0.3027], ["Os", "2a", 0, 0, 0.6438], ["O", "2a", 0, 0, 0.5005], ["O", "2a", 0, 0, 0.7945], ["O", "4b", 0, 0.5, 0.15]], "relaxed_in": "r²SCAN", "starting_structure": "a calculated one from the Alexandria database"}, "ground_state": {"method": "r²SCAN", "program": "our DFT code", "energy_above_hull_meV_per_atom": 3, "magnetic_order": "antiferromagnetic"}, "notes_on_the_results": {"notes": ["The remaining notes are on the crystal's structure and ground state.", "Without a U, the gap in r²SCAN of a compound with moments on an open d shell can be several times too narrow."]}, "run_times": {"this_property": ["Our DFT code, r²SCAN single point with Bader charges (14 atoms, 200 k-points, spin-polarised): 59 s on 16 vCPUs (Intel Xeon)."]}}